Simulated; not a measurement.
{"formula": "Pd6BiSb2", "space_group": "P-62m", "property": "plasma frequency and Fermi velocity", "method": {"name": "r²SCAN", "program": "The DFT code and BoltzTraP2 26.3.1", "known_error": "In our tests on 28 metals, its plasma frequencies missed the measured ones by 13% in the median and were mostly too high, most of all in the magnets Fe and FeSn, at 1.7 and 2.6 times the measured."}, "notes": ["BoltzTraP2 interpolated the bands from 285 irreducible k-points. The sums over the Fermi surface are at 300 K, without spin–orbit coupling. The plasma frequency is Drude's, unscreened. All electrons are taken to have one mean free path λ, which isn't calculated. Correlations that make electrons heavier are left out."], "structure": {"cell": {"a": 7.568, "c": 3.24}, "sites": [["Pd", "3f", 0.3738, 0, 0], ["Pd", "3g", 0.6936, 0, 0.5], ["Bi", "1a", 0, 0, 0], ["Sb", "2d", "1/3", "2/3", 0.5]], "relaxed_in": "r²SCAN", "starting_structure": "a calculated one from the Alexandria database"}, "values": {"plasma_frequency_eV": 5.27, "rms_fermi_velocity_1e5_m_per_s": 5.39, "resistivity_times_mean_free_path_1e-16_ohm_m2": 11.7, "lowest_plasma_frequency_eV": 4.54, "highest_plasma_frequency_eV": 5.6, "resistivity_times_mean_free_path_along_best_axis_1e-16_ohm_m2": 10.9, "resistivity_times_mean_free_path_along_worst_axis_1e-16_ohm_m2": 13.7}, "ground_state": {"method": "r²SCAN", "program": "dft", "energy_above_hull_meV_per_atom": 92, "magnetic_order": "none"}, "notes_on_the_results": {"notes": ["The plasma frequency is 5.60 eV in the ab plane and 4.54 along c, with a root mean square of 5.27. On their own k-mesh, these sums have 0.65 states per eV and atom at the Fermi level.", "The resistivity times λ is 10.9 × 10⁻¹⁶ Ω m² in the ab plane and 13.7 along c, with a harmonic mean of 11.7."]}, "run_times": {"this_property": ["r²SCAN single point with band energies, 2 runs (9 atoms, 324 k-points): 51 s (bands at 56 k-points) and 75 s (bands at 132 k-points) on 4 vCPUs (Intel Xeon).", "r²SCAN single point with band energies, 3 runs (9 atoms, 324 k-points): from 35 s (bands at 285 k-points) to 48 s (bands at 320 k-points) on 16 vCPUs (Intel Xeon), summing to 2.2 min.", "BoltzTraP2, band interpolation and Boltzmann transport, 3 runs (9 atoms, 4 bands): from 8 s (56 irreducible k-points) to 10 s (285 irreducible k-points) on 4 vCPUs (AMD EPYC), summing to 27 s.", "Together these used 45 vCPU-minutes."]}}